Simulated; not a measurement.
{"formula": "CaYPt", "space_group": "Pnma", "property": "orbital make-up of the electronic states", "method": {"name": "r²SCAN, with Löwdin's projections of the states", "program": "our DFT code", "known_error": "In our tests on 61 crystals, our DFT code and VASP agreed within 0.05 eV on a centre and 1 point on a share nine times in ten, but another choice of orbitals often changes a share by 10 to 60% of itself, and typically moves a centre by 0.1 eV, or by 0.3 for an early metal's d and 0.7 for a metal's p."}, "notes": ["Our DFT code projects the states on free atoms' orbitals, made orthogonal by Löwdin's method, and our own script averages over energy, so counts and shares are approximate.", "A shell's centre is the mean energy of the middle 80% of its filled states, over all its element's atoms, and its marks are the means around their 10% and 90% points. Its count includes its share of the bonds, so a formally empty shell has one too.", "Energies are from the Fermi level, and states are counted down to −12 eV, or −17 for Y 4d. A shell may have gaps between its marks, so its centre is a mean and needn't be a level. Weight in a distant band can pull a mark far out, and the centre too.", "Densities of states are of both spins, and are converged to about 5%, except beside narrow peaks and in dips. Those at the Fermi level are averaged over about 0.1 eV, so beside a steep edge they take in its tail.", "The rest of the states lies in shells that aren't named, such as most elements' outer s, or in no orbital, as between the atoms. Most metals' empty p shells aren't projected on, so their neighbours' counts and shares take in part of that weight.", "The empty d shell of Ca is projected on for the shares, and not for the counts.", "The d shells of Ca and Y are wide enough to take in part of the neighbours' states, so their weight in the filled states and at the Fermi level can be too high.", "These states are calculated without spin–orbit coupling, which would split Pt 5d."], "values": {"filled_shells": {"Y 4d": {"electrons_per_atom": 2.2, "centre_eV": -2.13, "lower_mark_eV": -4.0, "upper_mark_eV": -0.2}, "Pt 5d": {"electrons_per_atom": 9.2, "centre_eV": -3.39, "lower_mark_eV": -3.8, "upper_mark_eV": -3.1}}, "states_at_the_fermi_level_per_eV_per_atom": 0.84, "mean_states_per_eV_per_atom_in_ranges_from_the_fermi_level": {"−1.5 to 0 eV": 0.52, "−0.3 to 0 eV": 0.85, "0 to 0.3 eV": 0.86, "0 to 1.5 eV": 0.73}, "shares_at_the_fermi_level_percent": {"Y 4d": 50, "Ca 3d": 17, "Pt 5d": 5, "the rest": 28}, "states_at_the_fermi_level_per_eV_per_atom_of_its_element": {"Ca 3d": 0.42, "Y 4d": 1.26, "Pt 5d": 0.13}}, "structure": {"cell": {"a": 7.736, "b": 4.564, "c": 8.857}, "sites": [["Ca", "4c", 0.0215, 0.25, 0.1678], ["Y", "4c", 0.1479, 0.25, 0.5736], ["Pt", "4c", 0.2751, 0.25, 0.8913]], "relaxed_in": "r²SCAN", "starting_structure": "a calculated one from the Open Quantum Materials Database"}, "ground_state": {"method": "r²SCAN", "program": "our DFT code", "energy_above_hull_meV_per_atom": 10, "magnetic_order": "none"}, "notes_on_the_results": {"notes": ["Within 1.5 eV of the Fermi level the density of states, per eV and atom and averaged over about 0.1 eV, is highest (1.51) at the upper end of that range. Within 1.5 eV of the Fermi level it is lowest (0.20) at +1.25 eV."]}, "run_times": {"this_property": ["Our DFT code, r²SCAN single point with density of states, 2 runs (12 atoms, 160 k-points, 1,080-point k-mesh for the density of states): 48 to 59 s each on 16 vCPUs.", "Of these, the runs added for the analysis of the shells (methods run: r²SCAN) used 13 vCPU-minutes.", "Of these, the runs added for the analysis of the Fermi level (methods run: r²SCAN) used 16 vCPU-minutes.", "A calculation may also rest on runs that weren't added for it."]}}